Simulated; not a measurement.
{"formula": "Na2Ta2(P2O7)3", "space_group": "P6_3/m", "property": "large polarons", "method": {"name": "r²SCAN, by Fröhlich's model and Feynman's solution of it, from the band masses, the Born charges and the vibrations at Γ", "program": "dft", "known_error": "In our tests on six simple semiconductors and halides, the electrons' coupling lay within 20% of the value that follows from measurements in five (listed by Devreese, arXiv:cond-mat/0004497) and was half of it in CuCl (whose measured phonon we took from memory), and holes, edges of d or f bands and compounds of Pb, Bi or Po weren't tested."}, "notes": ["Spin–orbit coupling is left out. Where an edge is made of the levels of Ta, other than s levels, it can change that carrier's mass severalfold, and the other values change with the mass.", "Masses are in electron masses, at the polar phonons' energy from each band edge, and α is the Fröhlich coupling. The model leaves out short-range forces, which can trap a carrier whatever its α.", "The remaining notes are on the crystal's structure and ground state.", "In a wide-gap oxide of Ti, V, Nb, Ta, Mo or W, the gap in r²SCAN is typically 0 to 15% below the measured edge of absorption, by our tests."], "caution": "Some of these results are doubtful; see the notes after them.", "values": {"electron_frohlich_coupling": 4.4, "electron_polaron_binding_meV": 386, "electron_polaron_mass_m_e": 7.1, "hole_frohlich_coupling": null, "hole_polaron_binding_meV": null, "hole_polaron_mass_m_e": null, "mean_longitudinal_polar_phonon_meV": 82}, "structure": {"cell": {"a": 9.087, "c": 12.668}, "sites": [["Na", "2a", 0, 0, 0.25], ["Na", "2b", 0, 0, 0], ["Ta", "4f", "1/3", "2/3", 0.0247], ["P", "12i", 0.0211, 0.3593, 0.6346], ["O", "6h", 0.442, 0.3805, 0.25], ["O", "12i", 0.0423, 0.2098, 0.6266], ["O", "12i", 0.1428, 0.5111, 0.5657], ["O", "12i", 0.1623, 0.6785, 0.1122]], "relaxed_in": "r²SCAN", "starting_structure": "a calculated one from the Materials Project"}, "ground_state": {"method": "r²SCAN", "program": "dft", "energy_above_hull_meV_per_atom": 0, "magnetic_order": "none"}, "notes_on_the_results": {"notes": ["ε∞ is 2.68 and ε₀ is 7.17, and 1/ε∞ − 1/ε₀, as a mean over directions, is 0.233. The longitudinal polar modes that screen most lie between 38 and 162 meV. One mean stands for them only roughly.", "Electrons, at Γ: the conductivity mass is 2.3, and α uses ⟨√m⟩² = 2.0. Summed over the polar modes, α is 4.40, and with a mean phonon of 82 meV the length √(ħ/2mω) is 4.8 Å. The polaron is bound by 386 meV, and its mass is 7.1. So heavy a carrier, with so short a length, may really be a small polaron, which this model doesn't describe.", "Holes, at Γ: by our interpolation, one of their bands is flat, or curves the other way, in some direction, so no mass is given, and the model isn't applied.", "Each band within 0.12 eV of an edge is calculated out to 0.4 Å⁻¹ from it, and interpolated smoothly between the calculated directions. The conductivity mass is from the carriers' mean squared speed in those bands, by Boltzmann's weights. Their kT is set to two fifths of the phonons' energy, so that a parabolic band's current would be carried at that energy.", "For the coupling and the range of masses, a band is taken as a parabola in each direction, which understates α and the polaron's mass where it flattens further out. Where it doesn't reach the phonons' energy, the parabola is fitted where it comes nearest to that, and is rough. In the coupling, a split-off band counts by its Boltzmann factor at 300 K, or is left out if it's over 0.04 eV away and flat in some direction. A polaron's mass is the conductivity mass times the factor that Feynman's whole solution gives for the ellipsoid that best fits its band."]}, "run_times": {"this_property": ["r²SCAN DFPT Γ-point phonons, permittivity and Born charges with their ground state (62 atoms, 18 k-points, further k-points of its own for the field's response): 6.8 min on 16 vCPUs (Intel Xeon).", "r²SCAN single point with band energies (62 atoms, 18 k-points, bands at 49 k-points): 72 s on 16 vCPUs (Intel Xeon).", "Together these used 2.1 vCPU-hours."]}}